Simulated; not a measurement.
{"material": "P6/mmm NbB₂(10-11) on P6₃/mmc ScTe(10-10)", "family": "joints between two conductors", "design": {"substrate": "ScTe", "film": "NbB2", "fit": 1}, "method": "One abrupt interface between two stoichiometric slabs in vacuum, at 0 K, with the film strained to the substrate. Indices are on the axes of each space group's standard setting. Each crystal was relaxed beforehand in r²SCAN+rVV10 in VASP. The learned potential PET-MAD ranked its faces and endings, and with D3 chose the arrangement, and but for magnetic metals and some other magnets set the film's thinning and inner displacements and each slab's far face, which DFT holds as they are. r²SCAN+rVV10 in our DFT code (PAW, 480 eV, dipole correction) relaxed up to 6 Å on each side of the interface, and the same atoms of each slab alone, for up to three pairs of endings. The values are those of the pair with the highest work of separation less the cost of its two cuts, which is the potential's less what the bare slabs gain in DFT.", "check_against_measurements": {"summary": "The works were compared with published values for 30 pairs. The 6 pairs of solid elements, whose values rest on estimated surface energies, were 0.27 J/m² off (root mean square), but the 24 of a metal on a carbide, nitride or boride, mostly measured as liquid drops and then raised by 28% (the median by which the solid metals' calculated surface energies exceed their liquids' measured surface tensions), were 1.3 J/m² too high on average, and their differences hardly beat predicting none (1.15 against 1.26 J/m²). The work functions of 41 faces, nearly all of elements, were 0.31 eV off, and 0.11 eV too low on average. Works between other compounds, and the distance, are unchecked. About a fifth of the library was added after this comparison: most of its magnets, ordered alloys and semimetals, every crystal of over 24 atoms, and those with Pr, Nd or a noble gas.", "properties": {"work of separation": {"bar": "missed, with an error in a change of 1.18 J/m², against a bar of 0.45 and 1.44 for predicting no change", "least_change_taken_as_resolved": "1.45 J/m²"}, "contact potential": {"bar": "missed, with an error in a change of 0.41 eV, against a bar of 0.30 and 0.82 for predicting no change", "least_change_taken_as_resolved": "0.45 eV"}}}, "warnings": ["Nothing tests how far the two crystals would react in time, or whether this interface could be grown. Other faces, endings or oxygen contents can give very different values."], "substrate": {"formula": "ScTe", "space_group": "P6_3/mmc", "lattice_lengths_A": [4.122, 4.122, 13.718], "face": "(10-10)", "cells_in_the_ending": 1, "outer_planes_before_relaxing": "Te, Sc₂ at 1.2 Å, Te₂ at 2.4 Å", "on_the_relaxed_bare_face": "each element's outermost atom lies at a depth of 0.0 Å for Te and 1.3 Å for Sc", "bare_work_function_eV": 3.57}, "film": {"formula": "NbB2", "space_group": "P6/mmm", "lattice_lengths_A": [3.098, 3.098, 3.32], "face": "(10-11)", "cells_in_the_ending": 1, "outer_planes_before_relaxing": "B, Nb at 0.3 Å, B at 0.7 Å, B at 2.1 Å", "on_the_relaxed_bare_face": "each element's outermost atom lies at a depth of 0.0 Å for B and 0.4 Å for Nb", "note": "The lattice lengths are the unstrained crystal's, and the bare levels the strained film's.", "bare_work_function_eV": 4.38}, "fit": "9 cells of NbB₂(10-11) on 2 of ScTe(10-10), with [10-1-2] along [1-210], in 113.1 Å² and 226 atoms; the film is strained by −1.6% and −3.4% in the plane and +0.9% along its normal", "values": {"work_of_separation_J_per_m2": 1.14, "shortest_distance_across_A": 2.32, "contact_potential_eV": 0.81}, "standard_errors": {}, "definitions": {"work_of_separation_J_per_m2": "The energy to part the interface into two relaxed slabs, with the film still strained.", "shortest_distance_across_A": "The shortest distance between an atom of the substrate and one of the film.", "contact_potential_eV": "The film's work function less the substrate's, on the bare faces that join."}, "search": ["the learned potential PET-MAD, with D3's dispersion, relaxed 32 placings, and has a work of separation of 1.31 J/m² for this one", "ScTe ends, before relaxing and in one cell of its face, in Te, Sc₂ at 1.2 Å, Te₂ at 2.4 Å", "NbB₂ ends, before relaxing and in one cell of its face, in B, Nb at 0.3 Å, B at 0.7 Å, B at 2.1 Å"], "other_endings": [], "bonding": "shortest distance across 2.32 Å (B–Sc, the film's atom first); contacts within 1.17 times their covalent radii and 0.7 Å of both atoms' shortest: B–Sc 10.6 per nm² at 2.32–2.70 Å, Nb–Te 2.7 per nm² at 2.83–2.93 Å", "structure": {"cell_A": [[-8.244, 0.0, 0.0], [-4.122, -13.718, 0.0], [0.0, 0.0, 40.96]], "symbols": "Te Sc Sc Te Te Sc Sc Te Sc Sc Te Te Te Sc Sc Te Sc Sc Te Te Te Sc Sc Te Sc Sc Te Te Te Sc Sc Te Te Sc Sc Te Te Sc Sc Te Sc Sc Te Te Te Sc Sc Te Sc Sc Te Te Te Sc Sc Te Sc Sc Te Te Te Sc Sc Te B Nb B B Nb B B Nb B B Nb B B Nb B B Nb B B Nb B B Nb B B Nb B B Nb B B Nb B B Nb B B Nb B B Nb B B Nb B B Nb B B Nb B B Nb B B Nb B B Nb B B Nb B B Nb B B Nb B B Nb B B Nb B B Nb B B Nb B B Nb B B Nb B B Nb B B Nb B B Nb B B Nb B B Nb B B Nb B B Nb B B Nb B B Nb B B Nb B B Nb B B Nb B B Nb B B Nb B B Nb B B Nb B B Nb B B Nb B B Nb B B Nb B B Nb B B Nb B B Nb B B Nb B B Nb B", "substrate_atoms": 64, "positions_from_the_learned_potential_A": [[-6.19, -3.43, 6.58], [-8.25, -5.07, 7.93], [-8.25, -1.79, 7.94], [-6.19, -13.52, 8.58], [-6.19, -7.05, 8.58], [-4.13, -8.4, 10.13], [-4.13, -12.18, 10.13], [-4.12, -3.43, 10.2], [-6.18, -5.35, 11.07], [-6.18, -1.51, 11.06], [-6.19, -10.29, 11.07], [-8.25, -0.02, 12.4], [-4.12, -6.84, 12.4], [-6.18, -8.5, 13.51], [-6.18, -12.08, 13.51], [-6.18, -3.43, 13.51], [-8.24, -5.22, 14.7], [-8.24, -1.64, 14.7], [-8.24, -10.29, 14.7], [-6.18, -13.69, 15.86], [-6.18, -6.89, 15.86], [-4.13, -8.5, 17.14], [-4.13, -12.08, 17.14], [-4.15, -3.44, 17.11], [-6.23, -5.23, 18.11], [-6.2, -1.58, 18.15], [-6.19, -10.29, 18.23], [-4.08, -0.19, 19.6], [-8.21, -6.68, 19.61], [-6.02, -8.64, 21.32], [-6.01, -11.97, 21.32], [-8.46, -10.31, 21.15], [-2.06, -3.43, 6.58], [-4.13, -5.07, 7.93], [-4.13, -1.79, 7.94], [-10.31, -13.52, 8.58], [-10.31, -7.05, 8.58], [-8.25, -8.4, 10.13], [-8.25, -12.18, 10.13], [-8.25, -3.43, 10.2], [-2.06, -5.35, 11.07], [-2.06, -1.51, 11.06], [-10.31, -10.29, 11.07], [-4.12, -0.02, 12.4], [-8.25, -6.84, 12.4], [-10.31, -8.5, 13.51], [-10.31, -12.08, 13.51], [-2.06, -3.43, 13.51], [-4.12, -5.22, 14.7], [-4.12, -1.64, 14.7], [-4.12, -10.29, 14.7], [-10.31, -13.69, 15.87], [-10.31, -6.89, 15.87], [-8.23, -8.48, 17.14], [-8.22, -12.1, 17.14], [-8.27, -3.43, 17.11], [-2.08, -5.28, 18.16], [-2.1, -1.63, 18.1], [-10.26, -10.29, 17.98], [-0.1, -0.2, 19.57], [-4.22, -6.67, 19.57], [-10.36, -7.64, 21.37], [-10.37, -12.95, 21.37], [-3.71, -10.29, 20.85], [-5.99, -4.21, 34.38], [-4.26, -5.73, 33.97], [-6.6, -5.73, 33.97], [-7.67, -5.73, 32.31], [-5.9, -4.21, 31.96], [-8.24, -4.21, 31.62], [-5.22, -5.73, 30.22], [-7.55, -5.73, 29.86], [-5.76, -4.21, 29.52], [-6.85, -4.21, 28.11], [-5.06, -5.73, 27.76], [-7.38, -5.73, 27.4], [-4.37, -4.2, 26.0], [-6.7, -4.21, 25.66], [-4.93, -5.72, 25.31], [-5.99, -5.72, 23.65], [-4.23, -4.2, 23.65], [-6.61, -4.21, 23.22], [-1.87, -5.73, 34.38], [-8.38, -7.26, 33.97], [-2.48, -7.26, 33.97], [-3.55, -7.26, 32.31], [-1.78, -5.73, 31.96], [-4.11, -5.73, 31.62], [-9.34, -7.26, 30.22], [-3.43, -7.26, 29.86], [-9.88, -5.73, 29.52], [-2.72, -5.73, 28.11], [-9.18, -7.25, 27.77], [-3.27, -7.25, 27.42], [-8.48, -5.73, 26.0], [-2.57, -5.73, 25.65], [-9.04, -7.26, 25.32], [-10.12, -7.26, 23.84], [-8.35, -5.74, 23.64], [-2.46, -5.77, 23.17], [-10.11, -8.78, 34.38], [-8.38, -10.31, 33.97], [-10.73, -10.31, 33.97], [-3.55, -10.31, 32.31], [-10.02, -8.78, 31.96], [-4.11, -8.78, 31.62], [-9.34, -10.31, 30.22], [-3.43, -10.31, 29.86], [-9.88, -8.78, 29.52], [-2.72, -8.78, 28.11], [-9.18, -10.3, 27.78], [-3.27, -10.31, 27.43], [-8.48, -8.78, 26.03], [-10.82, -8.77, 25.7], [-9.04, -10.31, 25.36], [-10.15, -10.3, 23.95], [-8.36, -8.8, 23.64], [-10.7, -8.79, 23.38], [-5.99, -7.26, 34.38], [-4.26, -8.78, 33.97], [-6.6, -8.78, 33.97], [-7.67, -8.78, 32.31], [-5.9, -7.26, 31.96], [-8.24, -7.26, 31.62], [-5.22, -8.78, 30.22], [-7.55, -8.78, 29.86], [-5.76, -7.26, 29.52], [-6.85, -7.26, 28.11], [-5.05, -8.78, 27.77], [-7.38, -8.78, 27.41], [-4.37, -7.25, 26.02], [-6.69, -7.26, 25.65], [-4.91, -8.78, 25.33], [-6.0, -8.78, 23.82], [-4.23, -7.25, 23.68], [-6.56, -7.27, 23.22], [-10.11, -11.83, 34.38], [-8.38, -13.35, 33.97], [-10.73, -13.35, 33.97], [-11.79, -13.35, 32.31], [-10.02, -11.83, 31.96], [-4.11, -11.83, 31.62], [-9.34, -13.35, 30.22], [-11.67, -13.35, 29.86], [-9.88, -11.83, 29.52], [-10.97, -11.83, 28.11], [-9.18, -13.36, 27.77], [-11.51, -13.36, 27.42], [-8.48, -11.83, 26.03], [-10.82, -11.84, 25.7], [-9.04, -13.35, 25.32], [-10.12, -13.35, 23.84], [-8.36, -11.81, 23.64], [-10.7, -11.82, 23.38], [-5.99, -10.31, 34.38], [-4.26, -11.83, 33.97], [-6.6, -11.83, 33.97], [-7.67, -11.83, 32.31], [-5.9, -10.31, 31.96], [-8.24, -10.31, 31.62], [-5.22, -11.83, 30.22], [-7.55, -11.83, 29.86], [-5.76, -10.31, 29.52], [-6.85, -10.31, 28.11], [-5.05, -11.83, 27.77], [-7.38, -11.83, 27.41], [-4.36, -10.31, 26.04], [-6.68, -10.3, 25.64], [-4.91, -11.83, 25.33], [-6.0, -11.83, 23.82], [-4.23, -10.3, 23.63], [-6.52, -10.31, 23.23], [-5.99, -1.16, 34.38], [-4.26, -2.69, 33.97], [-6.6, -2.68, 33.97], [-7.67, -2.68, 32.31], [-5.9, -1.16, 31.96], [-8.24, -1.16, 31.62], [-5.22, -2.68, 30.22], [-7.55, -2.68, 29.86], [-5.76, -1.16, 29.52], [-6.85, -1.16, 28.11], [-5.06, -2.68, 27.76], [-7.39, -2.69, 27.4], [-4.36, -1.16, 26.0], [-6.7, -1.16, 25.65], [-4.93, -2.68, 25.29], [-6.0, -2.67, 23.59], [-4.23, -1.15, 23.64], [-6.59, -1.12, 23.16], [-5.99, -13.35, 34.38], [-8.38, -1.16, 33.97], [-2.48, -1.16, 33.97], [-3.55, -1.16, 32.31], [-5.9, -13.35, 31.96], [-8.24, -13.36, 31.62], [-1.1, -1.16, 30.22], [-3.43, -1.16, 29.86], [-5.76, -13.35, 29.52], [-6.85, -13.35, 28.11], [-0.94, -1.16, 27.76], [-3.26, -1.16, 27.4], [-4.37, -13.36, 26.02], [-6.69, -13.35, 25.65], [-0.81, -1.17, 25.31], [-1.87, -1.17, 23.65], [-4.23, -13.36, 23.68], [-6.56, -13.34, 23.22], [-1.87, -2.68, 34.38], [-8.38, -4.21, 33.97], [-2.48, -4.21, 33.97], [-3.55, -4.21, 32.31], [-1.78, -2.69, 31.96], [-4.11, -2.69, 31.62], [-9.34, -4.21, 30.22], [-3.43, -4.21, 29.86], [-1.64, -2.68, 29.52], [-2.72, -2.68, 28.11], [-9.18, -4.21, 27.76], [-3.26, -4.21, 27.4], [-8.49, -2.69, 26.0], [-2.58, -2.69, 25.66], [-9.05, -4.21, 25.29], [-1.88, -4.22, 23.59], [-8.35, -2.7, 23.65], [-2.49, -2.68, 23.22]], "relaxed_positions_A": [[-6.19, -3.43, 6.58], [-8.25, -5.07, 7.93], [-8.25, -1.79, 7.94], [-6.19, -13.52, 8.58], [-6.19, -7.05, 8.58], [-4.13, -8.4, 10.13], [-4.13, -12.18, 10.13], [-4.12, -3.43, 10.2], [-6.18, -5.35, 11.07], [-6.18, -1.51, 11.06], [-6.19, -10.29, 11.07], [-8.25, -0.02, 12.4], [-4.12, -6.84, 12.4], [-6.18, -8.5, 13.51], [-6.18, -12.08, 13.51], [-6.18, -3.43, 13.51], [-8.24, -5.22, 14.7], [-8.24, -1.64, 14.7], [-8.24, -10.29, 14.7], [-6.19, -13.71, 15.88], [-6.19, -6.87, 15.88], [-4.13, -8.51, 17.09], [-4.13, -12.07, 17.09], [-4.16, -3.44, 17.07], [-6.26, -5.21, 18.16], [-6.21, -1.6, 18.18], [-6.2, -10.29, 18.18], [-4.12, -0.14, 19.6], [-8.24, -6.74, 19.61], [-6.03, -8.55, 21.32], [-6.03, -12.05, 21.32], [-8.42, -10.3, 21.18], [-2.06, -3.43, 6.58], [-4.13, -5.07, 7.93], [-4.13, -1.79, 7.94], [-10.31, -13.52, 8.58], [-10.31, -7.05, 8.58], [-8.25, -8.4, 10.13], [-8.25, -12.18, 10.13], [-8.25, -3.43, 10.2], [-2.06, -5.35, 11.07], [-2.06, -1.51, 11.06], [-10.31, -10.29, 11.07], [-4.12, -0.02, 12.4], [-8.25, -6.84, 12.4], [-10.31, -8.5, 13.51], [-10.31, -12.08, 13.51], [-2.06, -3.43, 13.51], [-4.12, -5.22, 14.7], [-4.12, -1.64, 14.7], [-4.12, -10.29, 14.7], [-10.31, -13.71, 15.88], [-10.31, -6.87, 15.88], [-8.25, -8.5, 17.09], [-8.25, -12.08, 17.09], [-8.29, -3.42, 17.07], [-2.08, -5.27, 18.19], [-2.13, -1.66, 18.16], [-10.29, -10.29, 18.0], [-0.11, -0.19, 19.55], [-4.24, -6.68, 19.55], [-10.43, -7.68, 21.39], [-10.42, -12.92, 21.39], [-3.78, -10.3, 20.89], [-5.94, -4.21, 34.45], [-4.21, -5.73, 34.03], [-6.55, -5.73, 34.03], [-7.62, -5.73, 32.37], [-5.85, -4.21, 32.02], [-8.18, -4.21, 31.68], [-5.17, -5.73, 30.28], [-7.5, -5.73, 29.92], [-5.71, -4.21, 29.58], [-6.8, -4.21, 28.17], [-5.02, -5.73, 27.83], [-7.34, -5.73, 27.44], [-4.34, -4.2, 26.04], [-6.67, -4.2, 25.71], [-4.91, -5.72, 25.34], [-5.99, -5.72, 23.65], [-4.24, -4.2, 23.69], [-6.6, -4.2, 23.26], [-1.82, -5.73, 34.45], [-8.33, -7.26, 34.03], [-2.43, -7.26, 34.03], [-3.5, -7.26, 32.37], [-1.73, -5.73, 32.02], [-4.06, -5.73, 31.68], [-9.29, -7.26, 30.28], [-3.38, -7.26, 29.92], [-9.83, -5.73, 29.58], [-2.67, -5.73, 28.17], [-9.14, -7.25, 27.83], [-3.22, -7.24, 27.45], [-8.46, -5.72, 26.03], [-2.55, -5.73, 25.7], [-9.02, -7.25, 25.35], [-10.12, -7.25, 23.87], [-8.35, -5.73, 23.68], [-2.46, -5.77, 23.21], [-10.06, -8.78, 34.45], [-8.33, -10.3, 34.03], [-10.68, -10.3, 34.03], [-3.5, -10.3, 32.37], [-9.97, -8.78, 32.02], [-4.06, -8.78, 31.68], [-9.29, -10.3, 30.28], [-3.38, -10.3, 29.92], [-9.83, -8.78, 29.58], [-2.67, -8.78, 28.17], [-9.14, -10.3, 27.83], [-3.22, -10.3, 27.47], [-8.46, -8.77, 26.07], [-10.8, -8.77, 25.75], [-9.02, -10.3, 25.39], [-10.14, -10.3, 23.96], [-8.36, -8.8, 23.69], [-10.7, -8.79, 23.42], [-5.94, -7.26, 34.45], [-4.21, -8.78, 34.03], [-6.55, -8.78, 34.03], [-7.62, -8.78, 32.37], [-5.85, -7.26, 32.02], [-8.18, -7.26, 31.68], [-5.17, -8.78, 30.28], [-7.5, -8.78, 29.92], [-5.71, -7.26, 29.58], [-6.8, -7.26, 28.17], [-5.02, -8.77, 27.83], [-7.34, -8.77, 27.45], [-4.34, -7.25, 26.05], [-6.68, -7.26, 25.7], [-4.9, -8.78, 25.36], [-5.99, -8.78, 23.84], [-4.23, -7.25, 23.71], [-6.58, -7.26, 23.27], [-10.06, -11.83, 34.45], [-8.33, -13.35, 34.03], [-10.68, -13.35, 34.03], [-11.74, -13.35, 32.37], [-9.97, -11.83, 32.02], [-4.06, -11.83, 31.68], [-9.29, -13.35, 30.28], [-11.62, -13.35, 29.92], [-9.83, -11.83, 29.58], [-10.92, -11.83, 28.17], [-9.14, -13.36, 27.83], [-11.47, -13.36, 27.45], [-8.46, -11.83, 26.07], [-10.8, -11.83, 25.75], [-9.02, -13.36, 25.35], [-10.12, -13.35, 23.87], [-8.36, -11.8, 23.69], [-10.7, -11.82, 23.42], [-5.94, -10.3, 34.45], [-4.21, -11.83, 34.03], [-6.55, -11.83, 34.03], [-7.62, -11.83, 32.37], [-5.85, -10.3, 32.02], [-8.18, -10.3, 31.68], [-5.17, -11.83, 30.28], [-7.5, -11.83, 29.92], [-5.71, -10.3, 29.58], [-6.8, -10.3, 28.17], [-5.01, -11.83, 27.83], [-7.34, -11.83, 27.45], [-4.34, -10.3, 26.08], [-6.66, -10.3, 25.72], [-4.9, -11.83, 25.36], [-5.99, -11.83, 23.85], [-4.23, -10.3, 23.69], [-6.54, -10.3, 23.31], [-5.94, -1.16, 34.45], [-4.21, -2.68, 34.03], [-6.55, -2.68, 34.03], [-7.62, -2.68, 32.37], [-5.85, -1.16, 32.02], [-8.18, -1.16, 31.68], [-5.17, -2.68, 30.28], [-7.5, -2.68, 29.92], [-5.71, -1.16, 29.58], [-6.8, -1.16, 28.17], [-5.01, -2.68, 27.81], [-7.34, -2.68, 27.44], [-4.34, -1.17, 26.04], [-6.67, -1.16, 25.7], [-4.9, -2.68, 25.33], [-6.0, -2.67, 23.6], [-4.23, -1.16, 23.68], [-6.58, -1.12, 23.21], [-5.94, -13.35, 34.45], [-8.33, -1.16, 34.03], [-2.43, -1.16, 34.03], [-3.5, -1.16, 32.37], [-5.85, -13.35, 32.02], [-8.18, -13.35, 31.68], [-1.05, -1.16, 30.28], [-3.38, -1.16, 29.92], [-5.71, -13.35, 29.58], [-6.8, -13.35, 28.17], [-0.89, -1.16, 27.82], [-3.22, -1.16, 27.44], [-4.34, -13.36, 26.05], [-6.68, -13.34, 25.7], [-0.78, -1.17, 25.35], [-1.87, -1.17, 23.65], [-4.23, -13.36, 23.71], [-6.58, -13.35, 23.27], [-1.82, -2.68, 34.45], [-8.33, -4.21, 34.03], [-2.43, -4.21, 34.03], [-3.5, -4.21, 32.37], [-1.73, -2.68, 32.02], [-4.06, -2.68, 31.68], [-9.29, -4.21, 30.28], [-3.38, -4.21, 29.92], [-1.59, -2.68, 29.58], [-2.67, -2.68, 28.17], [-9.14, -4.21, 27.81], [-3.22, -4.21, 27.44], [-8.46, -2.69, 26.04], [-2.55, -2.68, 25.72], [-9.03, -4.21, 25.33], [-1.88, -4.22, 23.59], [-8.36, -2.69, 23.69], [-2.48, -2.69, 23.26]], "largest_force_eV_per_A": 0.02}, "run_times": ["structure search with the learned potential PET-MAD and D3 (226 atoms): 328 s on 16 vCPUs (AMD EPYC).", "r²SCAN+rVV10 relaxation of a slab in our DFT code, 3 runs (64 to 226 atoms): 52 to 711 s each on 16 vCPUs (AMD EPYC, Intel Xeon).", "r²SCAN+rVV10 single point of a slab in our DFT code, 3 runs (64 to 226 atoms): 58 to 278 s each on 16 vCPUs (Intel Xeon)."]}